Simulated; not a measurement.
{"formula": "CuS3O9", "space_group": "Cc", "property": "spontaneous polarisation and its reversal", "method": {"name": "r²SCAN, with a search for a non-polar structure from which the Berry phase could be followed, at 0 K", "program": "The DFT code, with our own scripts for that search", "known_error": "The error of these figures isn't known, since our tests against measurement counted no such run."}, "notes": ["Of six far references that were found, DFT was given only the nearest two.", "References were sought only in the cell of the crystal's magnetic order. An antipolar order that needs a larger cell wasn't tried, and could lie far lower, even below the crystal.", "The search can miss a real ferroelectric, as in our tests it did NaNO₂, which reverses by turning its groups.", "The remaining notes are on the crystal's structure and ground state.", "r²SCAN binds monovalent Cu in oxides too weakly against divalent Cu and the metal, by about 0.1 eV for each Cu atom in our test against measurement. So it makes Cu₂O unstable against CuO and Cu, though the real one is stable.", "r²SCAN can choose the wrong magnetic order, or give one to a crystal that really has none."], "caution": "Some of these results are doubtful; see the notes after them.", "values": {"spontaneous_polarisation_μC_per_cm2": null, "switching_barrier_upper_bound_meV_per_atom": null, "polar_well_depth_upper_bound_meV_per_atom": null, "ideal_switching_field_upper_bound_MV_per_cm": null}, "structure": {"cell": {"a": 13.399, "b": 7.485, "c": 8.819, "beta": 126.75}, "sites": [["Cu", "4a", 0, 0.2422, 0], ["S", "4a", 0.1026, 0.457, 0.8038], ["S", "4a", 0.2379, 0.039, 0.7593], ["S", "4a", 0.364, 0.4897, 0.6234], ["O", "4a", 0.0514, 0.3308, 0.6548], ["O", "4a", 0.0801, 0.3531, 0.251], ["O", "4a", 0.0824, 0.4232, 0.947], ["O", "4a", 0.1643, 0.0405, 0.0726], ["O", "4a", 0.253, 0.4335, 0.9143], ["O", "4a", 0.3202, 0.3352, 0.6608], ["O", "4a", 0.3321, 0.0756, 0.4106], ["O", "4a", 0.3925, 0.3534, 0.2418], ["O", "4a", 0.4629, 0.46, 0.601]], "relaxed_in": "r²SCAN", "starting_structure": "a calculated one from the Alexandria database"}, "ground_state": {"method": "r²SCAN", "program": "dft", "energy_above_hull_meV_per_atom": 29, "magnetic_order": "antiferromagnetic"}, "notes_on_the_results": {"notes": ["Those differ slightly, which adds to the error of any difference between the runs, and can by itself fail a check.", "This run failed a check, so its figures are only in these notes, as calculated, and aren't given as values. The non-polar structure that was found is so distant that, without a firm path to it, it says little of the polar well.", "No polarisation or barrier is given. The reference is a non-polar structure halfway to the reversed crystal, but a point on the way to it came out with no gap, or one under 0.15 eV, which in a magnet may be a failing of the calculation. Each atom is taken straight to a nearby place of its kind in the reversed copy, so routes on which a group turns far, and most on which layers slide, aren't tried.", "Relaxed with its symmetry held, the reference has space group P-1, and came out 242 meV per atom above the crystal.", "With its own axes and origin, it has a = 7.06 Å, b = 7.347 Å, c = 9.374 Å, alpha = 70.3°, beta = 89.08° and gamma = 66.22°, with Cu at 2i (0.2484, 0.9643, 0.6937), S at 1a (0, 0, 0), S at 1h (0.5, 0.5, 0.5), S at 2i (0.1229, 0.1857, 0.4111), S at 2i (0.3121, 0.3436, 0.1498), O at 2i (0.036, 0.8018, 0.6897), O at 2i (0.0513, 0.2464, 0.5449), O at 2i (0.1318, 0.0152, 0.8743), O at 2i (0.1911, 0.5572, 0.0492), O at 2i (0.2115, 0.3485, 0.3205), O at 2i (0.2973, 0.1688, 0.124), O at 2i (0.3007, 0.9723, 0.4793), O at 2i (0.4244, 0.3861, 0.6305) and O at 2i (0.4724, 0.6933, 0.8039).", "This reference did relax, but we give no depth for the polar well where a calculation on its route failed or is in doubt.", "The search found only far references, which take a large shear, or a shift of over 1.2 Å for some atom or 0.56 Å as a root mean square. A real crystal may well not switch by so long a route.", "The remaining notes are on the crystal's structure and ground state.", "Without a U, the gap in r²SCAN of a compound with moments on an open d shell can be several times too narrow."]}, "run_times": {"this_property": ["The learned potential PET-OMat, screening of polarisation-switching paths (52 atoms, 6 paths): 4.4 min on 4 vCPUs (AMD EPYC).", "r²SCAN relaxation, unconverged (52 atoms, 18 k-points, spin-polarised, 30 steps): 3.1 min on 16 vCPUs (AMD EPYC).", "r²SCAN relaxation, 7 runs (52 atoms, spin-polarised): from 40 s (24 k-points, 2 steps) to 15 min (64 k-points, 41 steps) on 16 vCPUs (AMD EPYC), summing to 25 min.", "r²SCAN single point with band energies, 2 runs (52 atoms, 60 k-points, spin-polarised): 2.6 min (bands at 52 k-points) and 2.9 min (bands at 112 k-points) on 16 vCPUs (AMD EPYC).", "r²SCAN single point with Berry-phase polarisation, 17 runs (52 atoms, 24 k-points, spin-polarised): 40 to 89 s each on 16 vCPUs (AMD EPYC), summing to 19 min.", "r²SCAN single point with Berry-phase polarisation, 4 runs (52 atoms, 24 k-points, spin-polarised): 7.0 to 16 min each on 16 vCPUs (AMD EPYC), summing to 44 min.", "Together these used 26 vCPU-hours."]}}